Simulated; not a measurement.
{"formula": "MgHg3Te4", "space_group": "I-42m", "property": "electronic permittivity and Born charges", "method": {"name": "HSE06 perturbation theory, with the ions held, on the structure from r²SCAN+rVV10", "program": "dft", "known_error": "In our tests of HSE06 on 19 crystals without moments, the electronic permittivity was typically 2% from the measured one, and at worst 35% too low."}, "notes": ["The structure's stability wasn't tested in HSE06.", "The remaining notes are on the crystal's structure and ground state.", "The ground state's two gaps alone don't show whether spin–orbit coupling has inverted the bands.", "With spin–orbit coupling a gap in r²SCAN+rVV10 is usually too narrow, unless the bands are inverted, so it needn't be nearer the real one than the gap without."], "caution": "Some of these results are doubtful; see the notes after them.", "values": {"electronic_permittivity": null, "refractive_index": null, "principal_refractive_indices": null, "birefringence": null, "reflectance_below_the_gap": null, "electronic_polarisability_Å3_per_formula_unit": null, "electronic_permittivity_tensor": null, "born_charges_e": null}, "structure": {"cell": {"a": 6.502, "c": 13.008}, "sites": [["Mg", "2a", 0, 0, 0], ["Hg", "2b", 0, 0, 0.5], ["Hg", "4d", 0, 0.5, 0.25], ["Te", "8i", 0.2471, 0.2471, 0.1236]], "relaxed_in": "r²SCAN+rVV10", "starting_structure": "a calculated one from the Alexandria database"}, "ground_state": {"method": "r²SCAN+rVV10", "program": "dft", "energy_above_hull_meV_per_atom": 13, "magnetic_order": "none"}, "notes_on_the_results": {"notes": ["The numbers that follow are only as calculated, and are too unsure to count as results. The response to a field didn't converge with the k-points of our usual mesh, and no finer one was run.", "Electronic permittivity ε∞, with the ions held: 8.50 in the plane of a and b and 8.48 along c, with a mean of 8.49. Well below the gap and above the vibrations, the mean gives a refractive index of 2.914, and the birefringence is 0.002, with the lower index for a field along c.", "Born charges in e, as means over directions: Mg +1.91, Hg1 +2.80, Hg2 +2.86, Te −2.61.", "Where the gap without exact exchange is narrow or closed, as it is here, HSE06's electronic permittivity can be far off.", "Spin–orbit coupling more than halves the gap in r²SCAN+rVV10, so these values, which leave it out, may be far off.", "The remaining notes are on the crystal's structure and ground state.", "In r²SCAN+rVV10, a gap as narrow as this crystal's is often half the real one, or less."]}, "run_times": {"this_property": ["HSE06 single point (8 atoms, 32 k-points): 24 s on 16 vCPUs (AMD EPYC).", "HSE06 DFPT permittivity and Born charges with their ground state (8 atoms, 32 k-points): 10 min on 32 vCPUs (AMD EPYC).", "Together these used 5.5 vCPU-hours."]}}